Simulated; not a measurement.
{"formula": "CoAl", "space_group": "Pm-3m", "property": "the elastic constants, and the bulk, shear and Young's moduli, in a hybrid", "method": {"name": "small strains in a hybrid, starting from the crystal as relaxed in PBE0", "program": "dft", "run_in": "PBE0", "in_general": "The crystal is strained slightly along each independent direction, in the hybrid that relaxed it and its own magnetic order. Each cell's atoms are relaxed on a coarse k-mesh, and r²SCAN's change of stress on a fine one corrects for that, except in a magnetic or correlated insulator, or where a strain nearly closes r²SCAN's gap. The moduli are Hill's means at 0 K. The DFT code relaxes the crystal and each strained cell's atoms, and gives the stresses. Our own scripts combine them and fit the constants.", "caveats": ["The DFT code strained the relaxed crystal in PBE0. Its largest moment is 1.33 μB. Its stresses are corrected for a coarse k-mesh by runs of r²SCAN.", "Those differ slightly, which adds to the error of any difference between the runs, and can by itself fail a check."]}, "caution": "Some of these results are doubtful; see the notes after them.", "values": {"bulk_modulus_in_GPa": 125, "shear_modulus_in_GPa": 129, "Young's_modulus_in_GPa": 287}, "structure": {"cell": {"a": 2.873}, "sites": [["Co", "1a", 0, 0, 0], ["Al", "1b", 0.5, 0.5, 0.5]], "relaxed_in": "PBE0", "starting_structure": "a calculated one from the Open Quantum Materials Database"}, "notes_on_the_results": {"notes": ["The DFT code strained the relaxed crystal in PBE0. Its largest moment is 1.33 μB. Its stresses are corrected for a coarse k-mesh by runs of r²SCAN. r²SCAN has next to no gap there, so that correction is rough. With unscreened exchange a metal's shear constants may be further off. HSE06 is poor for d metals. In a magnetic alloy or element, PBE0 has several states of the d orbitals, and one of lower symmetry may lie below this one. In our tests in HSE06 one did in four of eight such metals, by 0.04 to 0.21 eV per atom.", "Elastic constants in GPa (atoms relaxed under strains of about 2%, averaged over magnetic domains): C₁₁ = 266, C₁₂ = 54.3, C₄₄ = 147.", "A polycrystal, by Hill's mean: bulk modulus 125 GPa, shear modulus 129 GPa, Young's modulus 287 GPa, Poisson's ratio 0.12.", "With 1,053 k-points on the coarse mesh in place of 512, the bulk and shear moduli are 115 and 125 GPa, and single strains' stiffnesses move by up to 11%.", "Held at the hybrid's lattice and not its own, and with its atoms relaxed, r²SCAN gives a bulk modulus of 143 GPa and a shear modulus of 122 GPa."], "on_the_method": {"caveats": ["With 1,053 k-points on the coarse mesh in place of 512, the bulk and shear moduli are 115 and 125 GPa, and single strains' stiffnesses move by up to 11%.", "r²SCAN has next to no gap there, so that correction is rough. With unscreened exchange a metal's shear constants may be further off. HSE06 is poor for d metals. In a magnetic alloy or element, PBE0 has several states of the d orbitals, and one of lower symmetry may lie below this one. In our tests in HSE06 one did in four of eight such metals, by 0.04 to 0.21 eV per atom."]}}, "run_times": {"this_calculation": ["r²SCAN relaxation in a fixed cell for the elastic constants, 10 runs (4 atoms, 8,100 k-points, spin-polarised, 1 step): 10 to 72 s each on 16 vCPUs, summing to 6.2 min.", "PBE0 relaxation in a fixed cell for the elastic constants, 5 runs (4 atoms, 512 k-points, spin-polarised, 1 step): 97 s to 6.3 min each on 16 vCPUs, summing to 16 min.", "r²SCAN single point for the elastic constants, 18 runs (4 atoms, spin-polarised): from 3 s (512 k-points) to 25 s (1,053 k-points) on 4 vCPUs (AMD EPYC), summing to 3.8 min.", "r²SCAN single point for the elastic constants, 10 runs (4 atoms, 8,100 k-points, spin-polarised): 8 to 39 s each on 16 vCPUs (AMD EPYC), summing to 3.4 min.", "PBE0 single point for the elastic constants, 4 runs (4 atoms, 1,053 k-points, spin-polarised): 8.6 to 20 min each on 16 vCPUs, summing to 47 min.", "Together these used 20 vCPU-hours."]}}